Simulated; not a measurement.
{"formula": "FeNiAu2", "space_group": "P4mm", "property": "Mössbauer parameters", "of": {"nucleus": "197Au"}, "method": {"name": "r²SCAN", "program": "dft", "known_error": "Those of linear gold(I) were 11 to 38% too small, and those of square-planar gold(III) up to 1.9 mm/s off, most of all where the measured one is near zero. These runs use the DFT code's usual PAW data, as the ground state did."}, "notes": ["The hyperfine field rests on the calculated magnetic order, leaves out its orbital and dipolar parts, which can be as large, and isn't given as a value. It has hardly been tested at this nucleus, and may be several times off.", "Spin–orbit coupling is left out, which can move the gradients at and beside Au. In our tests it moved some heavy elements' by next to nothing, and Bi's in Bi₂Se₃ by over half.", "The gradients are those of the magnetic state, whose order, uneven filling of the orbitals or slight distortion can give a site a gradient or an asymmetry that the structure's symmetry forbids.", "The remaining notes are on the crystal's structure and ground state.", "r²SCAN puts the magnetic metals Cr, Fe and Co too low in energy beside many of their compounds, so one that has been made can seem unstable, most of all where that element is among its competing phases.", "r²SCAN can give a metal moments that are too large, or that the real one lacks, and can choose the wrong order."], "structure": {"cell": {"a": 2.913, "c": 6.87}, "sites": [["Fe", "1a", 0, 0, 0], ["Ni", "1b", 0.5, 0.5, 0.1832], ["Au", "1a", 0, 0, 0.4321], ["Au", "1b", 0.5, 0.5, 0.7399]], "relaxed_in": "r²SCAN", "starting_structure": "a calculated one from the Alexandria database"}, "values": {"sites": {"Au1": {"isomer_shift_mm_per_s": null, "quadrupole_splitting_mm_per_s": 0.05, "Vzz_1e21_V_per_m2": 0.47, "asymmetry": 0, "Vzz_axis": "along c (towards a neighbouring Fe)", "contact_hyperfine_field_T": null}, "Au2": {"isomer_shift_mm_per_s": null, "quadrupole_splitting_mm_per_s": -0.11, "Vzz_1e21_V_per_m2": -1.04, "asymmetry": 0, "Vzz_axis": "along c (towards a neighbouring Ni)", "contact_hyperfine_field_T": null}}}, "ground_state": {"method": "r²SCAN", "program": "dft", "energy_above_hull_meV_per_atom": 78, "magnetic_order": "ferromagnetic"}, "notes_on_the_results": {"notes": ["The parameters are for atoms at rest. Velocities are for the γ ray of 77.3 keV. The splitting has the sign of eQVzz, for the ground level's tabulated quadrupole moment Q of +547 mb (Stone, IAEA, INDC(NDS)-0833, 2021). A site's number counts its element's sites in the structure's order.", "At Au1 the isomer shift comes out as +0.89 mm/s.", "At Au1 the calculation gives a contact hyperfine field of −70.0 T, counted as positive along the crystal's net spin moment.", "At Au2 the isomer shift comes out as +1.42 mm/s.", "At Au2 the calculation gives a contact hyperfine field of −126.3 T, counted as positive along the crystal's net spin moment.", "By Löwdin's projections in the DFT code, Au1's d orbitals hold 9.75 electrons, and dxy + dx²−y² − (dxz + dyz)/2 − dz² is +0.01, with z along the axis of Vzz; Au2's d orbitals hold 9.73 electrons, and dxy + dx²−y² − (dxz + dyz)/2 − dz² is 0.00, with z along the axis of Vzz. These counts move charge from anions to cations, so they compare only between sites with like neighbours, and to about 0.03 electron. A positive imbalance makes Vzz more positive, but uneven p orbitals, which aren't counted, often outweigh it.", "The isomer shift is against a source in Pt, from the density at the nucleus by a straight line that is fitted to the measured shifts of 12 sites. It misses those by nearly a fifth of their range, so the shift isn't given as a value."]}, "run_times": {"this_property": ["r²SCAN single point with electric field gradients (4 atoms, 17,248 k-points, spin-polarised): 2.8 min on 16 vCPUs (Intel Xeon).", "r²SCAN single point with electric field gradients on a coarser k-mesh as a check (4 atoms, 6,400 k-points, spin-polarised): 4.2 min on 4 vCPUs (Intel Xeon).", "r²SCAN single point (4 atoms, 3,888 k-points, spin-polarised): 3.1 min on 4 vCPUs (AMD EPYC).", "Together these used 75 vCPU-minutes."]}}